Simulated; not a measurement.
{"formula": "Zr6AlP2", "space_group": "P-62m", "property": "electric field gradients and quadrupole couplings", "method": {"name": "r²SCAN", "program": "dft", "known_error": "In our tests on 74 crystals, 83 quadrupole couplings of various elements lay typically 10% from the measured ones, and within 25% four times in five, though small ones can be far off."}, "notes": ["The gradients are for atoms at rest. Vzz is the tensor's principal value of largest size. A coupling is the size of eQVzz/h, for the isotope's tabulated quadrupole moment Q (Stone, IAEA, INDC(NDS)-0833, 2021). A site's number counts its element's sites in the structure's order."], "caution": "Some of these results are doubtful; see the notes after them.", "values": {"sites": {"Zr1": {"Vzz_1e21_V_per_m2": -8.93, "asymmetry": 0.04, "isotope": "91Zr", "quadrupole_coupling_size_MHz": 38.0, "highest_NQR_line_MHz": 11.4}, "Zr2": {"Vzz_1e21_V_per_m2": -1.65, "asymmetry": 0.86, "isotope": "91Zr", "quadrupole_coupling_size_MHz": 7.02, "highest_NQR_line_MHz": 1.9}, "Al": {"Vzz_1e21_V_per_m2": -1.4, "asymmetry": 0.0, "Vzz_axis": "along c", "isotope": "27Al", "quadrupole_coupling_size_MHz": 4.98, "highest_NQR_line_MHz": 1.49}, "P": {"Vzz_1e21_V_per_m2": 1.51, "asymmetry": 0.0}}}, "structure": {"cell": {"a": 7.258, "c": 3.861}, "sites": [["Zr", "3f", 0.4138, 0, 0], ["Zr", "3g", 0.7412, 0, 0.5], ["Al", "1a", 0, 0, 0], ["P", "2d", "1/3", "2/3", 0.5]], "relaxed_in": "r²SCAN", "starting_structure": "a calculated one from the Alexandria database"}, "ground_state": {"method": "r²SCAN", "program": "dft", "energy_above_hull_meV_per_atom": 68, "magnetic_order": "none"}, "notes_on_the_results": {"notes": ["By Löwdin's projections, Al's p orbital along the axis of Vzz holds 0.83 electrons, and the two across it 0.90 each on average. These counts move charge from anions to cations, so they compare only between sites with like neighbours, and to about 0.03 electron. In our tests an imbalance of under 0.2 electron followed the gradient poorly.", "At Zr1, Zr2 and P, a coarser mesh of k-points may change the gradient by up to a quarter, or by 0.04 × 10²¹ V/m² where it is small.", "Where the asymmetry is near 1, Vzz's sign and axis say little."]}, "run_times": {"this_property": ["r²SCAN single point with electric field gradients (9 atoms, 3,024 k-points): 25 s on 16 vCPUs (Intel Xeon).", "r²SCAN single point with electric field gradients (9 atoms, 1,377 k-points): 16 s on 4 vCPUs (AMD EPYC).", "r²SCAN single point (9 atoms, 637 k-points): 11 s on 4 vCPUs (AMD EPYC).", "Together these used 8.5 vCPU-minutes."]}}